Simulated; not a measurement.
{"formula": "CuCoO3", "space_group": "R-3", "property": "magnetic ground state among collinear orders", "method": {"name": "r²SCAN+U (U = 2.3 eV on Co)", "program": "dft", "known_error": "On oxides and halides with a U in our tests, it told rightly whether a magnet has a net moment or is an antiferromagnet in 158 of 184, missed measured ordered moments by 0.3 μB on average, and gave an order to 10 of 11 that really have none. Its competing phases and elements may have used any of our builds. Put on one zero, their energies agreed within 0.13 meV per atom in nine of ten, but about one magnetic run in fifty ended in another state."}, "notes": ["The moments are spins alone, and a site's is that within a sphere whose radius is about 0.4 of its atom's shortest bond.", "r²SCAN binds monovalent Cu in oxides too weakly against divalent Cu and the metal, by about 0.1 eV for each Cu atom in our test against measurement. So it makes Cu₂O unstable against CuO and Cu, though the real one is stable."], "caution": "Some of these results are doubtful; see the notes after them.", "values": {"magnetic_order": "antiferromagnetic", "kind_of_order_is_decided_in_this_method": true, "net_moment_μB_per_formula_unit": 0.0, "site_moments_μB": {"Cu": [0.92, -0.92], "Co": [0.08, -0.08]}, "list_of_orders": [{"order": "the ground state's order (spins opposed in all of the Cu–Cu pairs at 2.85 Å and all at 3.89 Å)", "energy_meV_per_magnetic_atom": -41}, {"order": "spins opposed in none of the Cu–Cu pairs at 2.85 Å and all at 3.89 Å", "energy_meV_per_magnetic_atom": -14.6}, {"order": "parallel spins", "energy_meV_per_magnetic_atom": 0}, {"order": "spins opposed in 2/3 of the Cu–Cu pairs at 2.85 Å and all at 3.89 Å", "energy_meV_per_magnetic_atom": 1.7}]}, "structure": {"cell": {"a": 4.849, "c": 13.228}, "sites": [["Cu", "6c", 0, 0, 0.1468], ["Co", "6c", 0, 0, 0.3441], ["O", "18f", 0.0096, 0.3091, 0.253]], "relaxed_in": "r²SCAN+U (U = 2.3 eV on Co)", "starting_structure": "a calculated one from the Open Quantum Materials Database"}, "ground_state": {"method": "r²SCAN+U", "program": "dft", "energy_above_hull_meV_per_atom": 40}, "notes_on_the_results": {"notes": ["By their coarse meshes of k-points, the list's energies can be several meV off.", "One compound that might be among its lowest competing phases, Cu₅Co₁₉O₃₂ (structure by analogy, space group R3m, with 56 atoms in its primitive cell), went uncalculated, so the energy above the hull may be too low.", "Spins are opposed in all of the Cu–Cu pairs at 2.85 Å and in all at 3.88 Å. The spins form alternating (012) layers, 1.5 to 2.1 Å apart.", "This is the lowest state found from 14 collinear starts. The list's distances and energies, per Cu, are from rougher runs with fewer k-points, on the structure relaxed from parallel spins. With the two compared states relaxed and with the full k-points, this state lies 44 meV per Cu below parallel spins. The list leaves out further states, from +6.6 up.", "The crystal has moments on Cu, which has no U, and in our tests on such compounds the gap in r²SCAN+U was typically a third of HSE06's."]}}